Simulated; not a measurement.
{"material": "amorphous Zn₆₆Si₂₂Ga₁₂ oxide", "family": "amorphous oxide semiconductors", "design": {"base": "Zn", "second": "Si", "second_percent": 22, "third": "Ga", "third_percent": 12, "fourth": null, "fourth_percent": 0}, "nominal_atomic_percent": {"Ga": 5.26, "O": 56.14, "Si": 9.65, "Zn": 28.95}, "method": "The learned potential PET-MAD-S 1.6 cooled 6 melts of about 99 atoms (starting temperature 3400 to 3900 K) at 75 to 86 K/ps, with its pressure corrected to DFT's, to 45% of their starting temperature, and then to 300 K in a few ps. r²SCAN+rVV10 then relaxed each glass's atoms and volume at 0 K. Springs kept the hot anions from pairing. So fast a quench leaves more disorder than a real glass has, and the composition may really crystallise or unmix. VASP then calculated the cells in r²SCAN+rVV10 at one k-point, without spin. A cell counts as relaxed if no force is over 0.15 eV/Å. A learned potential proposes how the ions follow a strain or a field, and directions in which it slides are pinned. That can leave one cell's modulus a fifth too high. The moduli are Voigt's averages, an upper bound. Neighbours are counted within 1.32 times the cation's usual distance to its three nearest anions, and their means are over the cations. The mean bond length averages each kind of bond's median. The formation energy is from the elements' crystals and molecules, whose runs had their own cutoff and k-meshes, with no correction. The electrons' responses are plain r²SCAN's. ε∞ is from our DFT code, by perturbation theory on a 3×3×3 mesh, with the cells as VASP had relaxed them. The ions' part of κ is VASP's, with Born charges from a finite field at one k-point. The spectrum is VASP's, of independent electrons on a 3×3×3 mesh, with the empty bands raised by HSE06's shift. Tauc's line is fitted where α is 30,000 to 200,000 per cm, and no gap is given where it ends well below the cells' lowest transitions. The index is at 633 nm, from our DFT code's ε∞, with that spectrum's dispersion.", "check_against_measurements": {"summary": "Against measurements on dense films and bulk glasses of oxides and oxynitrides, this method's mean error, and its root-mean-square error in a change, were: density 1% low and 5% (45 cases); Young's modulus 18% low and 21% (29 cases); index 1% high and 3% (34 cases); dielectric constant κ 3% low and 37% (76 cases); Tauc gap 13% low and 23% (31 cases, and 1 with no value). Over amorphous materials of all sorts, they were 1% high and 2% for 50 bond lengths, and 1% high and 13% for 53 coordination numbers. No formation energy or thermal conductivity was compared. Those cases had ε∞ from VASP's finite field at one k-point, so the index and κ with our DFT code's ε∞ haven't been compared with measurements.", "properties": {"density": {"bar": "met", "least_change_taken_as_resolved": "12%"}, "Young's modulus": {"bar": "missed, with an error in a change of 21% (23% among films), against a bar of 11% and 64% for predicting no change", "least_change_taken_as_resolved": "26%"}, "refractive index": {"bar": "missed, with an error in a change of 4.1% among films, against a bar of 3.5% and 19% for predicting no change", "least_change_taken_as_resolved": "7%"}, "dielectric constant κ": {"bar": "missed, with an error in a change of 37% (45% among films), against a bar of 15% and 90% for predicting no change", "least_change_taken_as_resolved": "57%"}, "mean bond length": {"bar": "missed, with an error in a change of 2.7% among films, against a bar of 2% and 22% for predicting no change", "least_change_taken_as_resolved": "4%"}, "mean coordination number": {"bar": "missed, with an error in a change of 13% (15% among films), against a bar of 10% and 69% for predicting no change", "least_change_taken_as_resolved": "17%"}}}, "density_g_per_cm3": {"mean": 4.621, "standard_error": 0.056, "cells": 6}, "youngs_modulus_gpa": {"mean": 89.79, "standard_error": 3.463, "cells": 6}, "refractive_index": {"mean": 1.852, "standard_error": 0.006, "cells": 4}, "static_dielectric_constant": {"mean": 9.661, "standard_error": 0.238, "cells": 4}, "mean_coordination": {"mean": 4.169, "standard_error": 0.039, "cells": 6}, "mean_bond_length_angstrom": {"mean": 1.896, "standard_error": 0.005, "cells": 6}, "formation_energy_ev_per_atom": {"mean": -2.029, "standard_error": 0.015, "cells": 6}, "reuss_lower_bound_on_youngs_modulus_gpa": 85.949, "neighbours": {"Ga": {"O": {"number": 4.469, "median_distance_angstrom": 1.879}}, "O": {"Ga": {"number": 0.428, "median_distance_angstrom": 1.879}, "Si": {"number": 0.683, "median_distance_angstrom": 1.632}, "Zn": {"number": 2.147, "median_distance_angstrom": 1.983}}, "Si": {"O": {"number": 4.0, "median_distance_angstrom": 1.632}}, "Zn": {"O": {"number": 4.169, "median_distance_angstrom": 1.983}}}, "notes_on_the_results": {"remarks": ["HSE06's highest filled and lowest empty levels at Γ, which may be a defect's, lie 3.54, 3.44, 3.45, 3.67 eV apart in the cells. It puts the six levels on each side of the gap 1.34 eV further apart, on average, than r²SCAN does.", "No Tauc gap is given, since the fitted line ends below the cells' lowest transitions.", "The cells' own indices are 1.857, 1.848, 1.867, 1.837, and those cells' mean density is 4.636 g/cm³."]}, "run_times": ["r²SCAN response to a field in our DFT code, 4 runs (96 to 100 atoms): 24 to 30 s each on one H100."]}